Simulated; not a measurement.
{"formula": "Cs2CuBr3Cl", "space_group": "Immm", "property": "band gap", "method": {"name": "HSE06, without phonons or spin–orbit coupling", "program": "dft", "known_error": "In our tests on 44 magnetic insulators of 3d metals, HSE06 missed the measured gap, mostly an edge of absorption, by 0.7 eV on average, and was usually too wide."}, "notes": ["The least direct gap is taken within one spin.", "Coordinates of k are in the reciprocal axes of the conventional cell.", "The remaining notes are on the crystal's structure and ground state.", "Without a U, r²SCAN+rVV10 can turn an insulating oxide or halide with moments into a metal.", "r²SCAN+rVV10 can give a metal moments that are too large, or that the real one lacks, and can choose the wrong order."], "caution": "The crystal's structure or ground state is in some doubt; see the notes after the results.", "structure": {"cell": {"a": 5.238, "b": 5.165, "c": 16.972}, "sites": [["Cs", "4i", 0, 0, 0.3596], ["Cu", "2a", 0, 0, 0], ["Br", "2b", 0, 0.5, 0.5], ["Br", "4i", 0, 0, 0.1465], ["Cl", "2d", 0.5, 0, 0.5]], "relaxed_in": "r²SCAN+rVV10", "starting_structure": "a calculated one from the Alexandria database"}, "values": {"band_gap_eV": 0.3, "gap_type": "indirect", "valence_top_at": "zone-boundary point k = (0.5, 0.5, 0)", "conduction_bottom_at": "Γ", "least_direct_gap_eV": 1.31, "least_direct_gap_at": "Γ", "sizes_of_the_largest_moments_within_atomic_spheres_μB": {"Cu": 0.64}}, "ground_state": {"method": "r²SCAN+rVV10", "program": "dft", "energy_above_hull_meV_per_atom": 29, "band_gap_eV": 0.0, "magnetic_order": "ferromagnetic", "kind_of_order_is_decided_in_this_method": false}, "notes_on_the_results": {"notes": ["Both edges belong to the minority spin.", "The remaining notes are on the crystal's structure and ground state.", "The magnetic order is undecided, since the lowest states are too close to rank with confidence."]}, "run_times": {"this_property": ["HSE06 single point with band energies, 3 runs (7 atoms, 64 k-points, spin-polarised): from 37 s (bands at 4 k-points) to 45 s (bands at 2 k-points) on 16 vCPUs (Intel Xeon), summing to 2.1 min.", "PBEsol+U single point, 2 runs (7 atoms, 15 k-points, spin-polarised): 7 to 8 s each on 4 vCPUs (Intel Xeon).", "PBEsol+U search for the lowest filling of the orbitals (7 atoms, 15 k-points, spin-polarised, light settings): 9 s on 4 vCPUs (Intel Xeon).", "Together these used 35 vCPU-minutes."]}}